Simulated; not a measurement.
{"formula": "Cs3PmEr2S6", "space_group": "C2/m", "property": "orbital make-up of the electronic states", "method": {"name": "r²SCAN+rVV10, with Löwdin's projections of the states", "program": "our DFT code", "known_error": "In our tests on 61 crystals, our DFT code and VASP agreed within 0.05 eV on a centre and 1 point on a share nine times in ten, but another choice of orbitals often changes a share by 10 to 60% of itself, and typically moves a centre by 0.1 eV, or by 0.3 for an early metal's d and 0.7 for a metal's p."}, "notes": ["Our DFT code projects the states on free atoms' orbitals, made orthogonal by Löwdin's method, and our own script averages over energy, so counts and shares are approximate.", "A shell's centre is the mean energy of the middle 80% of its filled states, over all its element's atoms, and its marks are the means around their 10% and 90% points. Its count includes its share of the bonds, so a formally empty shell has one too.", "Energies are from the valence-band top, and states are counted down to −17 eV. A shell may have gaps between its marks, so its centre is a mean and needn't be a level. Weight in a distant band can pull a mark far out, and the centre too.", "The shares of the highest filled and the lowest empty state are means over any states that are degenerate with them. Those within 0.3 eV can differ, since a flatter band nearby can outweigh that state.", "The rest of the states lies in shells that aren't named, such as most elements' outer s, or in no orbital, as between the atoms. Most metals' empty p shells aren't projected on, so their neighbours' counts and shares take in part of that weight.", "The empty d shell of Cs isn't projected on, so the other atoms' shares take in part of that weight.", "The d shells of Pm and Er are wide enough to take in part of the neighbours' states, so their weight in the filled states can be too high.", "These states are calculated without spin–orbit coupling, which would split Cs 5p.", "The remaining notes are on the crystal's structure and ground state.", "Pm and Er are calculated as trivalent, with their 4f electrons held in the core, so those moments and levels are left out. Their PAW files are pslibrary's, regenerated with an added f projector that was set by agreement with VASP.", "The gap in r²SCAN+rVV10 is usually too narrow, but the 4f levels that are left out, above all Pr's and Tb's, can really lie inside a wide gap, and make the real one narrower still."], "structure": {"cell": {"a": 7.047, "b": 12.205, "c": 8.36, "beta": 106.32}, "sites": [["Cs", "2a", 0, 0, 0], ["Cs", "4g", 0, 0.3351, 0], ["Pm", "2d", 0, 0.5, 0.5], ["Er", "4h", 0, 0.1668, 0.5], ["S", "4i", 0.2181, 0, 0.6828], ["S", "8j", 0.2326, 0.3286, 0.6836]], "relaxed_in": "r²SCAN+rVV10", "starting_structure": "a calculated one from the Alexandria database"}, "values": {"filled_shells": {"Cs 5p": {"electrons_per_atom": 5.9, "centre_eV": -7.99, "lower_mark_eV": -8.6, "upper_mark_eV": -7.6}, "Pm 5d": {"electrons_per_atom": 1.8, "centre_eV": null, "lower_mark_eV": null, "upper_mark_eV": -1.0}, "Er 5d": {"electrons_per_atom": 1.8, "centre_eV": null, "lower_mark_eV": null, "upper_mark_eV": -1.0}, "S 3p": {"electrons_per_atom": 4.9, "centre_eV": -1.37, "lower_mark_eV": -2.5, "upper_mark_eV": -0.4}}, "shares_within_0.3_eV_of_the_valence_band_top_percent": {"S 3p": 94, "Er 5d": 1, "Pm 5d": 1, "the rest": 4}, "shares_within_0.3_eV_of_the_conduction_band_bottom_percent": {"Er 5d": 33, "Pm 5d": 26, "S 3p": 6, "the rest": 35}, "shares_of_the_highest_filled_state_percent": {"S 3p": 98, "the rest": 2}, "shares_of_the_lowest_empty_state_percent": {"Er 5d": 34, "Pm 5d": 25, "S 3p": 5, "the rest": 37}}, "ground_state": {"method": "r²SCAN+rVV10", "program": "our DFT code", "energy_above_hull_meV_per_atom": 6, "magnetic_order_without_4f_moments": "none"}, "notes_on_the_results": {"notes": ["Part of Pm 5d lies far down, among the s bands, which pull its lower mark down to −11.0 eV, and can pull its centre too, which comes out at −2.72 eV, so neither is given as a value.", "Part of Er 5d lies far down, among the s bands, which pull its lower mark down to −11.2 eV, and can pull its centre too, which comes out at −2.89 eV, so neither is given as a value.", "The highest energy at which Cs 5p holds most of the states is −7.53 eV, and the next band begins 4.40 eV above that."]}, "run_times": {"this_property": ["Our DFT code, r²SCAN+rVV10 single point with density of states (12 atoms, 75 k-points, 700-point k-mesh for the density of states): 47 s on 16 vCPUs (Intel Xeon)."]}}